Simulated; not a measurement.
{"material": "amorphous SiO₂/largely crystalline HfO₂ with an oxide layer of 50% B and 50% Mg", "family": "dipole layers between amorphous silica and largely crystalline hafnia", "design": {"dopant": "Mg", "codopant": "B", "share": 50}, "added_cations_1e14_per_cm2": {"B": 3.63, "Mg": 3.63}, "method": "Learned potentials made this structure. NEP89 quenched the two films, and PET-MAD relaxed them, and then, with every mass set to 25 u, melted the middle of the stack at 5000 K, held it at 3200 K for 4.5 ps, cooled it to 1400 K in 9 ps and then to 100 K, and relaxed it. r²SCAN at 500 eV (PAW, Γ point, dipole correction) then relaxed it for up to 12 steps, towards 0.12 eV/Å. Atoms tagged 0 stayed where the potentials put them, and those tagged 2 moved as one body. The undoped stacks' and crystalline oxides' values were calculated beforehand in the DFT code, with the same PAW files. A threshold shift is the vacuum step of a blank, which is the same stack with a layer of HfO₂, less this stack's.", "check_against_measurements": "This method missed its check: for six elements, differences between mean shifts were 0.32 V off, where 0.25 was allowed and predicting no change gives 0.44. That supports a large change's direction, and not its size. The other quantities are unchecked.", "limits": "There is no silicon channel, gate metal or fixed charge, and the layer was put at the interface by hand. The potentials have no explicit long-range electrostatics. PET-MAD's energies favour large dipoles more than r²SCAN's do, so it probably exaggerates differences between layers. The slab's free faces can set its gap. The melt's height is fixed by an assumed volume for each oxide, which the added thickness mostly repeats.", "note": "This is one small glass. Its step scatters from glass to glass by 0.6 to 1.2 V, depending on the layer, so only the mean of many is a prediction. A state's shares are as the DFT code divides it among the atoms, and another division would give other shares.", "zero_of_the_shifts": "The blank only adds HfO₂ to HfO₂, which should shift nothing, yet its vacuum step lies 0.26 ± 0.05 V from that of the stack with no layer, for an unknown cause. So the zero of these shifts is unsure by about that much, and those from the blank were mostly more negative than the measured ones. This layer's mean shift is negative from the blank and positive from the stack with no layer, so the calculation doesn't show which way it moves a threshold.", "threshold_shift_of_all_cells_V": {"mean": -0.23, "standard_error": 0.079, "cells": 127, "mean_from_the_stack_with_no_layer": 0.039}, "r2SCAN": {"vacuum_step_hafnia_less_silica_eV": -1.374, "slab_gap_eV": 3.793, "highest_filled_state_shares": {"O": 0.94, "Si": 0.01, "Hf": 0.02, "B": 0.02, "Mg": 0.02}, "lowest_empty_state_shares": {"O": 0.4, "Si": 0.0, "Hf": 0.6, "B": 0.0, "Mg": 0.0}, "threshold_shift_V": -0.521, "largest_force_left_eV_per_angstrom": 0.089, "dopants": {"B": {"effective_coordination_number": 3.14, "oxygen_bond_angstrom": 1.397, "share_of_its_oxygens_on_Si": 0.08, "share_of_its_oxygens_on_Hf": 0.85}, "Mg": {"effective_coordination_number": 4.61, "oxygen_bond_angstrom": 2.034, "share_of_its_oxygens_on_Si": 0.56, "share_of_its_oxygens_on_Hf": 0.69}}, "Si_O_Si_bridges": 42, "oxygens_on_one_Si": 12, "O_O_bonds": 0}, "structure_from_the_learned_potentials": {"cell_angstrom": [10.5, 10.5, 28.0], "elements": "O O O O Si Si O Si Si Si Si O O Si O O O O Si O O O Si O O O Si Si O Si Si Si Si O O O O Si O O O Si O Si O O O O Si O O O O O O Si Si O Si O O O O O Si O O O O Si O O Hf O O O O O O O O O O O O O O Hf O Hf O Hf O O Hf O O O O O Hf Hf O Hf O O O O O Hf O Hf Hf Hf O Hf O Hf O Hf O O O O O O Hf Hf Hf O Hf O O O Hf Hf Hf O O O O Hf Hf O O B O O O B Mg O Mg O Mg Mg B O O B O O", "tags": "111001101011111101001001001001000101011101111011100000110100111010100101112111121122211222112212121121212222222112221212121211122212112121121112111111111111111111", "positions_angstrom": [[1.292, 5.0, 11.136], [0.67, 7.439, 11.056], [5.993, 0.827, 15.871], [1.158, 9.436, 7.113], [10.282, 9.322, 7.919], [7.961, 6.703, 11.424], [2.633, 9.375, 12.926], [3.871, 9.848, 6.427], [6.748, 1.103, 14.448], [7.702, 5.45, 6.378], [3.664, 0.308, 9.331], [4.483, 6.911, 10.826], [10.271, 4.53, 9.053], [10.175, 8.691, 10.934], [6.239, 9.382, 12.228], [9.248, 5.721, 11.617], [6.388, 6.367, 6.179], [0.87, 10.457, 14.634], [8.786, 3.986, 8.772], [4.925, 8.612, 6.257], [1.656, 2.838, 9.96], [4.45, 1.598, 8.748], [5.206, 7.167, 6.94], [9.992, 1.517, 10.605], [5.641, 7.363, 8.505], [8.546, 9.056, 5.339], [3.193, 8.5, 14.242], [4.771, 2.083, 7.235], [7.656, 3.997, 5.644], [1.261, 4.374, 9.649], [1.164, 9.407, 5.501], [3.706, 4.853, 7.835], [9.131, 0.048, 5.742], [4.853, 4.94, 9.013], [3.899, 6.18, 6.9], [8.125, 3.355, 10.09], [9.299, 10.493, 7.372], [7.967, 3.623, 13.708], [7.288, 0.995, 10.861], [7.19, 7.074, 12.778], [9.624, 7.906, 7.458], [1.148, 1.504, 10.699], [0.596, 6.193, 13.43], [8.502, 2.09, 11.024], [4.651, 10.473, 10.674], [0.422, 7.996, 5.093], [2.15, 0.431, 9.933], [6.958, 6.085, 10.344], [5.444, 6.308, 9.737], [3.931, 3.467, 7.003], [6.352, 2.299, 7.103], [4.395, 0.877, 6.192], [0.125, 0.099, 5.035], [2.744, 9.601, 5.242], [9.297, 4.152, 14.46], [1.248, 10.319, 13.065], [9.46, 7.758, 5.823], [1.479, 1.239, 12.282], [7.792, 2.586, 6.449], [8.871, 6.288, 5.603], [6.839, 4.62, 13.243], [8.507, 2.611, 12.556], [8.638, 8.189, 11.072], [8.246, 1.367, 5.46], [6.025, 0.349, 11.667], [8.867, 2.793, 7.661], [3.716, 9.483, 15.398], [2.251, 5.004, 8.534], [7.91, 5.144, 7.984], [0.335, 6.063, 11.865], [3.472, 9.816, 8.015], [10.399, 9.418, 9.516], [1.809, 2.404, 17.242], [2.756, 8.018, 17.509], [1.416, 9.488, 22.962], [5.338, 7.292, 17.121], [3.414, 3.182, 16.175], [5.5, 2.304, 18.569], [2.862, 6.051, 19.323], [6.658, 5.99, 22.964], [3.064, 9.541, 19.439], [4.503, 4.907, 14.813], [1.73, 7.738, 21.145], [9.473, 9.493, 22.912], [9.47, 5.997, 22.919], [7.274, 6.068, 15.572], [2.953, 0.698, 17.24], [5.511, 0.74, 22.533], [4.26, 4.248, 20.952], [8.102, 5.994, 21.442], [5.423, 5.738, 19.115], [4.242, 7.817, 18.725], [4.26, 0.74, 20.947], [6.986, 4.242, 21.149], [6.755, 5.946, 17.614], [6.985, 0.742, 21.148], [2.244, 4.454, 17.898], [4.216, 6.0, 22.91], [8.306, 2.485, 19.341], [0.265, 2.71, 18.606], [5.514, 4.242, 22.536], [4.194, 0.614, 18.844], [6.984, 7.742, 21.151], [4.239, 4.112, 18.77], [1.733, 0.74, 21.145], [9.512, 0.742, 20.958], [9.472, 2.492, 22.913], [6.659, 9.492, 22.965], [1.731, 4.244, 21.139], [2.848, 9.49, 21.429], [4.217, 9.493, 22.902], [9.571, 0.904, 18.735], [1.877, 9.468, 16.586], [0.268, 0.74, 22.54], [9.512, 4.244, 20.96], [5.51, 7.741, 22.537], [1.859, 7.93, 14.987], [0.268, 4.241, 22.54], [0.442, 5.819, 18.827], [0.266, 7.739, 22.543], [8.07, 7.569, 17.164], [1.414, 5.987, 22.963], [8.901, 9.506, 19.182], [1.415, 2.494, 22.956], [5.368, 4.268, 16.928], [3.007, 2.444, 19.246], [6.893, 2.417, 17.132], [2.851, 5.992, 21.431], [8.1, 9.492, 21.441], [4.218, 2.493, 22.901], [9.438, 4.204, 18.844], [6.659, 2.492, 22.96], [5.352, 9.606, 18.284], [8.105, 0.235, 14.262], [8.102, 2.492, 21.439], [9.522, 7.701, 18.607], [2.85, 2.493, 21.427], [7.971, 4.141, 17.423], [8.977, 7.732, 14.862], [9.513, 7.739, 20.959], [8.322, 6.034, 19.216], [5.903, 6.215, 14.113], [0.178, 6.834, 15.251], [4.26, 7.74, 20.949], [5.843, 1.24, 13.065], [7.785, 7.498, 15.664], [7.251, 2.653, 14.888], [4.311, 7.544, 13.614], [0.056, 5.061, 16.196], [4.357, 4.113, 15.869], [9.752, 0.844, 15.502], [6.715, 8.291, 15.107], [4.518, 8.487, 11.803], [0.2, 8.116, 17.041], [7.726, 8.895, 13.487], [5.522, 9.287, 16.308], [1.767, 5.489, 18.651], [0.484, 0.449, 17.32], [0.248, 2.716, 15.77], [10.206, 3.944, 15.469], [0.005, 9.633, 12.227], [8.447, 1.175, 17.094]]}, "structure_after_r2SCAN": {"cell_angstrom": [10.5, 10.5, 28.0], "elements": "O O O O Si Si O Si Si Si Si O O Si O O O O Si O O O Si O O O Si Si O Si Si Si Si O O O O Si O O O Si O Si O O O O Si O O O O O O Si Si O Si O O O O O Si O O O O Si O O Hf O O O O O O O O O O O O O O Hf O Hf O Hf O O Hf O O O O O Hf Hf O Hf O O O O O Hf O Hf Hf Hf O Hf O Hf O Hf O O O O O O Hf Hf Hf O Hf O O O Hf Hf Hf O O O O Hf Hf O O B O O O B Mg O Mg O Mg Mg B O O B O O", "tags": "111001101011111101001001001001000101011101111011100000110100111010100101112111121122211222112212121121212222222112221212121211122212112121121112111111111111111111", "positions_angstrom": [[1.328, 4.996, 11.105], [0.704, 7.439, 11.239], [5.724, 0.818, 15.601], [1.158, 9.436, 7.113], [10.282, 9.322, 7.919], [8.0, 6.652, 11.37], [2.532, 9.491, 12.8], [3.871, 9.848, 6.427], [6.558, 1.055, 14.218], [7.702, 5.45, 6.378], [3.602, 0.328, 9.286], [4.755, 6.653, 11.026], [10.248, 4.575, 9.054], [10.198, 8.664, 10.963], [6.19, 9.286, 11.987], [9.281, 5.682, 11.597], [6.388, 6.367, 6.179], [0.743, 10.592, 14.527], [8.786, 3.986, 8.772], [4.925, 8.612, 6.257], [1.59, 2.833, 9.851], [4.45, 1.598, 8.748], [5.206, 7.167, 6.94], [9.928, 1.455, 10.421], [5.641, 7.363, 8.505], [8.546, 9.056, 5.339], [2.937, 8.492, 14.086], [4.771, 2.083, 7.235], [7.656, 3.997, 5.644], [1.24, 4.381, 9.624], [1.164, 9.407, 5.501], [3.706, 4.853, 7.835], [9.131, 0.048, 5.742], [4.884, 4.929, 8.982], [3.899, 6.18, 6.9], [8.076, 3.329, 10.042], [9.299, 10.493, 7.372], [7.75, 3.526, 13.409], [7.221, 0.914, 10.667], [7.059, 6.968, 12.61], [9.624, 7.906, 7.458], [1.069, 1.508, 10.589], [0.6, 5.925, 13.488], [8.441, 1.992, 10.877], [4.555, 10.388, 10.571], [0.422, 7.996, 5.093], [2.082, 0.442, 9.847], [7.123, 6.055, 10.172], [5.574, 6.236, 9.707], [3.931, 3.467, 7.003], [6.352, 2.299, 7.103], [4.395, 0.877, 6.192], [0.125, 0.099, 5.035], [2.744, 9.601, 5.242], [8.94, 4.263, 14.204], [1.167, 10.433, 12.984], [9.46, 7.758, 5.823], [1.39, 1.34, 12.177], [7.792, 2.586, 6.449], [8.871, 6.288, 5.603], [6.614, 4.38, 12.709], [8.486, 2.467, 12.417], [8.664, 8.157, 11.109], [8.246, 1.367, 5.46], [5.956, 0.264, 11.476], [8.867, 2.793, 7.661], [3.484, 9.39, 15.287], [2.251, 5.004, 8.534], [7.91, 5.144, 7.984], [0.358, 5.988, 11.922], [3.472, 9.816, 8.015], [10.44, 9.314, 9.513], [1.344, 2.341, 16.959], [2.431, 7.686, 17.042], [0.86, 9.439, 22.524], [5.135, 7.416, 16.833], [3.059, 3.248, 16.04], [5.01, 2.296, 18.209], [2.379, 6.01, 18.943], [6.102, 5.941, 22.526], [2.446, 9.502, 18.863], [4.213, 4.614, 14.324], [1.174, 7.689, 20.707], [8.917, 9.444, 22.474], [8.914, 5.948, 22.481], [6.641, 6.151, 15.035], [2.616, 0.745, 16.817], [4.955, 0.691, 22.095], [3.704, 4.198, 20.514], [7.546, 5.945, 21.004], [4.892, 5.68, 18.605], [3.846, 7.711, 18.326], [3.704, 0.692, 20.509], [6.43, 4.193, 20.711], [6.325, 5.88, 17.126], [6.429, 0.693, 20.71], [1.665, 4.418, 17.563], [3.66, 5.951, 22.472], [7.75, 2.434, 18.855], [-0.223, 2.657, 18.315], [4.958, 4.193, 22.098], [3.766, 0.598, 18.439], [6.428, 7.693, 20.713], [3.739, 4.048, 18.264], [1.177, 0.691, 20.706], [8.956, 0.693, 20.52], [8.916, 2.443, 22.475], [6.103, 9.443, 22.526], [1.175, 4.195, 20.701], [2.292, 9.441, 20.99], [3.661, 9.444, 22.464], [9.131, 0.84, 18.368], [1.621, 9.41, 16.477], [-0.288, 0.691, 22.101], [8.956, 4.195, 20.521], [4.954, 7.692, 22.099], [1.484, 8.05, 14.69], [-0.288, 4.192, 22.102], [-0.035, 5.854, 18.554], [-0.29, 7.69, 22.105], [7.86, 7.272, 16.707], [0.858, 5.938, 22.525], [8.354, 9.448, 18.763], [0.859, 2.445, 22.518], [5.086, 4.2, 16.497], [2.491, 2.396, 18.844], [6.575, 2.378, 16.899], [2.295, 5.943, 20.993], [7.544, 9.443, 21.003], [3.662, 2.444, 22.463], [9.032, 4.222, 18.383], [6.103, 2.442, 22.522], [4.938, 9.588, 18.06], [7.937, 0.247, 13.975], [7.546, 2.442, 21.001], [9.061, 7.648, 18.274], [2.294, 2.444, 20.988], [7.621, 4.116, 16.957], [8.757, 7.529, 14.473], [8.957, 7.69, 20.52], [7.8, 5.965, 18.831], [5.486, 5.908, 13.396], [-0.086, 6.804, 15.145], [3.704, 7.691, 20.511], [5.671, 1.154, 12.827], [7.469, 7.458, 15.253], [7.012, 2.623, 14.6], [4.013, 7.49, 13.433], [-0.458, 5.022, 16.104], [4.057, 3.998, 15.496], [9.479, 0.825, 15.194], [6.693, 8.556, 14.943], [4.438, 8.44, 11.683], [-0.129, 8.154, 16.835], [7.639, 8.857, 13.257], [5.338, 9.3, 16.076], [1.269, 5.476, 18.309], [0.166, 0.429, 17.113], [-0.171, 2.732, 15.475], [9.775, 3.968, 15.247], [-0.068, 9.728, 12.158], [8.123, 1.113, 16.701]]}, "run_times": ["melt and quench of 2 cells with the learned potential PET-MAD, 64 runs (162 atoms): 2,674 to 4,575 s each on 4 vCPUs (AMD EPYC, Intel Xeon).", "r²SCAN relaxation, 128 runs (162 atoms): 99 to 1,332 s each on 16 vCPUs (AMD EPYC, Intel Xeon).", "HSE06 single point, 4 runs (162 atoms): 365 to 832 s each on 16 vCPUs (AMD EPYC, Intel Xeon)."]}